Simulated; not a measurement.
{"formula": "Al2BiSb", "space_group": "I-42d", "property": "point defect", "of": {"defect": "Bi vacancy"}, "method": {"name": "DD-RSH-CAM supercell at one k-point, with the atoms held where r²SCAN+rVV10 left them after a search in PBEsol, and corrected for its size", "program": "Our DFT code for the hybrid's energies, with VASP 6.6.1 for the search and the defect's orbitals, our DFT code for the band gap and the permittivities, and pydefect 0.10.1 for the correction", "known_error": "Seven anion vacancies' levels were 0.2 eV from measured ones on average. Those checks against measurement, and any on this hybrid's levels in the notes, took its energies from VASP, and weren't repeated with our DFT code's, which are used here."}, "notes": ["Charges from +3 to −3 were calculated, in a supercell of 48 atoms whose images lie 11.7 Å apart. There, at one mean-value k-point, away from Γ, VASP relaxed 20 defect structures with PBEsol, and then, with r²SCAN+rVV10, the best at each charge that the defect held. A relaxation stops, often at its first step in the second functional, once it is predicted to gain under 4 meV more in the first or 8 meV in the second, and that gain is counted. One that runs out of steps may have up to 50 meV left. The size correction (after Kumagai and Oba) uses a static permittivity of 13.4.", "The remaining notes are on the crystal's structure and ground state.", "The ground state's two gaps alone don't show whether spin–orbit coupling has inverted the bands.", "Without spin–orbit coupling, the gap in r²SCAN+rVV10 of a compound of Pb, Bi or Po can be far wider than the real one, as it is in PbTe and Bi₂Te₃.", "With spin–orbit coupling a gap in r²SCAN+rVV10 is usually too narrow, unless the bands are inverted, so it needn't be nearer the real one than the gap without."], "caution": "Some of these results are doubtful; see the notes after them.", "structure": {"cell": {"a": 6.247, "c": 12.489}, "sites": [["Al", "8d", 0.2591, 0.25, 0.125], ["Bi", "4a", 0, 0, 0], ["Sb", "4b", 0, 0, 0.5]], "relaxed_in": "r²SCAN+rVV10", "starting_structure": "a calculated one from the Alexandria database"}, "values": {"host_band_gap_eV": 1.35, "stable_charges": [1, -1, -2, -3], "transition_levels": [{"charges": "+1/-1", "above_valence_band_eV": 0.55, "below_conduction_band_eV": 0.8}, {"charges": "-1/-2", "above_valence_band_eV": 0.77, "below_conduction_band_eV": 0.58}, {"charges": "-2/-3", "above_valence_band_eV": 0.82, "below_conduction_band_eV": 0.52}]}, "ground_state": {"method": "r²SCAN+rVV10", "program": "our DFT code", "energy_above_hull_meV_per_atom": 14, "magnetic_order": "none"}, "notes_on_the_results": {"notes": ["VASP then ran DD-RSH-CAM on seven of the defect's structures and on the perfect cell, with the atoms held. Those are the states that were stable in r²SCAN or might become so, and the hybrid hasn't tested any other charge. The valence-band top is the perfect cell's highest level, moved by r²SCAN's step from its k-point to the true top, and the gap of 1.3 eV is DD-RSH-CAM's by our DFT code. These values leave out spin–orbit coupling, which narrows the ground state's gap by 0.39 eV. DD-RSH-CAM's share of exact exchange falls from 100% at short range to 8% at long range, which is the inverse of the crystal's electronic permittivity, and is half way between at 0.4 Å. Our DFT code then ran each of VASP's DD-RSH-CAM supercells again, with its own PAW files, starting from VASP's spins, and sought no other spin. The hybrid's energies and forces, the potentials for its size corrections and the perfect cell's levels are all our DFT code's. VASP's runs give only the shapes and heights of the defect's orbitals, which decide whether a state counts, and the atoms' shares of the spin.", "As the Fermi level rises through the gap, the defect's charge goes from +1 to −1, then −2, then −3. (+1/−1) lies 0.55 eV above the valence-band top and 0.80 eV below the conduction-band bottom. It takes more than one electron at once (negative U), and there the charge 0 lies 0.17 eV higher. (−1/−2) lies 0.77 eV above the valence-band top and 0.58 eV below the conduction-band bottom. (−2/−3) lies 0.82 eV above the valence-band top and 0.52 eV below the conduction-band bottom.", "Counting from the valence-band top, the study from r²SCAN+rVV10's energies, in HSE06's gap of 1.3 eV, has (+1/−1) at 0.47 eV; (−1/−3) at 0.74 eV. That puts (+1/−1) 0.80 eV and (−1/−3) 0.53 eV below HSE06's conduction-band bottom.", "At a charge of +1, its 4 nearest Al (at first 2.74 Å away) move by up to 0.5 Å outwards and 0.7 Å inwards. At a charge of −1, its 4 nearest Al (at first 2.74 Å away) move about 0.6 Å inwards. At a charge of −2, with one unpaired electron, one Al atom nearby moves 2.9 Å, into the empty site, and then has 3 Al at 2.56 to 2.61 Å. At a charge of −3, one Al atom nearby moves 2.9 Å, into the empty site, and then has 3 Al at 2.55 Å.", "At a charge of −2 a carrier has a wide orbital, which in so small a cell gains up to 0.14 eV too much by exchange with itself, so it may be bound that much less.", "At a charge of −2 and −3 it has in effect become Al on Bi's site beside a vacancy of Al. No barrier to that change was calculated, so a plain vacancy may persist, with other levels. Only the nearest neighbours are listed, so longer bonds may be left out.", "The charge −2 is stable by only 0.02 eV, which is within this method's error, so it may not be stable at all."]}, "run_times": {"this_property": ["Our DFT code, r²SCAN DFPT permittivity and Born charges with their ground state (8 atoms, 5×5×5 k-mesh, 9×9×9 k-mesh for the density and further k-points of its own for the field's response): 66 s on 16 vCPUs (AMD EPYC).", "Our DFT code, RPA@r²SCAN dielectric matrix at one q-point with its ground state (8 atoms, 4 k-points, 1,017 empty bands, 150 eV screening cutoff): 17 s on 16 vCPUs (AMD EPYC).", "Our DFT code, DD-RSH-CAM single point (8 atoms, 75 k-points): 3.7 min on 16 vCPUs (Intel Xeon).", "Our DFT code, DD-RSH-CAM's screened stand-in single point with band energies (8 atoms, 75 k-points, bands at 3 k-points): 69 s on 16 vCPUs (AMD EPYC).", "Our DFT code, r²SCAN single point, 2 runs (8 atoms): 5 s (36 k-points) and 8 s (147 k-points) on 4 vCPUs (AMD EPYC).", "Our DFT code, r²SCAN single point with band energies, 2 runs (8 atoms, 36 k-points): 6 s (bands at 14 k-points) and 10 s (bands at 49 k-points) on 4 vCPUs (AMD EPYC).", "Our DFT code, HSE06 single point with band energies (8 atoms, 75 k-points, bands at 3 k-points): 60 s on 16 vCPUs (AMD EPYC).", "Our DFT code, r²SCAN single point with band energies (8 atoms, 75 k-points, bands at 4 k-points): 6 s on 4 vCPUs (AMD EPYC).", "Our DFT code, r²SCAN DFPT Γ-point phonons, permittivity and Born charges with their ground state (8 atoms, 5×5×5 k-mesh, 9×9×9 k-mesh for the density and further k-points of its own for the field's response): 75 s on 16 vCPUs (AMD EPYC).", "pydefect, finite-size charge corrections, 35 runs: 2 to 4 s each on 4 vCPUs, summing to 89 s.", "Our DFT code, DD-RSH-CAM single point of a supercell, 8 runs (1 k-point): from 75 s (47 atoms) to 4.9 min (47 atoms, spin-polarised) on 4 vCPUs (Intel Xeon), summing to 24 min.", "Its runs, timed or not, include those on the perfect crystal, and the semilocal search for the defect's structures."]}}